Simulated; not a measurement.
{"material": "NiAl(110) on Ga₂O₃(11−20) (corundum structure)", "family": "metal films on ceramics with which they would react", "design": {"metal": "NiAl(110)", "substrate": "alpha-Ga2O3(11-20)"}, "interface": "NiAl(110) on Ga₂O₃(11−20) (corundum structure)", "metal_structure": "caesium chloride", "model": "A clean film on a clean face, at 0 K. It is strained to a common cell with at least six of its atoms to a layer, and never to a smaller one or a multiple of that, even where the two lattices match, so it usually meets the face at many different sites. The work of adhesion is the work to part them, or twice the metal's surface energy if that is less. The contact angle follows from it by the Young–Dupré equation.", "method": "r²SCAN+rVV10 with PAW at 450 eV, in the DFT code. The learned potential PET-MAD searched for the face's reconstruction and the film's placing, and DFT relaxed the lowest that it found, with the ceramic's lower half held and the film's outer layers rigid. There is no dipole correction. Each material's crystal and surface energy, and an insulator's band edges, were calculated once beforehand, and aren't among this design's timed runs.", "check_against_measurements": {"summary": "This method failed its check. On 45 pairs that would react, changes in the work of adhesion were 1.3 J/m² from those of liquid drops, mostly read at second hand, where 0.45 was allowed and predicting none gives 0.94. Under half of the large changes had the right sign. The drops' works were divided by 0.78, for temperature. A real drop lies on the products of its reaction, while this film lies on the unreacted crystal. The angle was not scored, and the height and any barrier are unchecked.", "properties": {}}, "warnings": ["A barrier below about 1 eV may be no barrier at all, since r²SCAN's Fermi level stops near its own conduction edge, which lies up to 0.8 eV below HSE06's.", "The film is perfectly ordered, and none of its elements is let gather at a face. Its contact angle is only formal."], "work_of_adhesion_J_per_m2": 1.51, "work_to_part_J_per_m2": 1.51, "work_to_part_before_sides_relax_J_per_m2": 3.99, "work_to_part_by_PET_MAD_J_per_m2": 1.2, "given_back_as_sides_relax_J_per_m2": {"film": 0.26, "ceramic": 2.22}, "contact_angle_degrees": 104, "metal_surface_energy_J_per_m2": 2.0, "ceramic_surface_energy_mean_of_both_faces_J_per_m2": 1.89, "first_layer_above_highest_ceramic_atom_angstrom": 1.17, "first_layer_to_nearest_ceramic_atom": {"Al–O": {"least_angstrom": 1.81, "mean_angstrom": 2.19, "film_atoms": 10, "film_atoms_near_the_least": 7, "near_means_within_angstrom": 0.35}, "Al–Ga": {"least_angstrom": 2.68, "mean_angstrom": 2.97, "film_atoms": 10, "film_atoms_near_the_least": 7, "near_means_within_angstrom": 0.35}, "Ni–O": {"least_angstrom": 1.97, "mean_angstrom": 2.46, "film_atoms": 10, "film_atoms_near_the_least": 5, "near_means_within_angstrom": 0.35}, "Ni–Ga": {"least_angstrom": 2.32, "mean_angstrom": 2.8, "film_atoms": 10, "film_atoms_near_the_least": 6, "near_means_within_angstrom": 0.35}}, "in_the_top_angstrom_of_a_cell_of_the_bare_face": "3 O and 4 Ga", "area_angstrom2": 115.5, "film_principal_strains": [0.0506, -0.048], "angle_as_laid_between_film_shortest_in_plane_bond_and_face_shortest_repeat_degrees": 8.7, "k_mesh": [4, 2, 1], "electron_barrier_with_HSE06_edges_eV": 0.73, "ceramic_HSE06_gap_on_its_mesh_eV": 4.76, "barrier_range_over_the_middle_atoms_eV": 0.75, "barrier_definition": "The bulk's HSE06 conduction edge, lined up on the electrostatic potential at the slab's middle atoms, less the slab's r²SCAN+rVV10 Fermi level. The range is the span of those atoms' line-ups. That span is between single sites of a thin, relaxed slab, and isn't the mean's error. In 173 test designs the innermost atoms alone moved the mean by at most about 0.25 eV.", "bulk_HSE06_and_r2SCAN_edges_seconds_on_16_CPUs": 32, "crystals": ["NiAl is indexed in Pm-3m, with a = 2.857 Å, as DFT relaxed it. It started from the Crystallography Open Database's entry 9008802, which PET-MAD relaxed first."], "structure_relaxed_by_PET_MAD": {"cell_angstrom": [[-7.277, 0.0, 0.0], [-1.427, -15.869, 0.0], [0.0, 0.0, 28.255]], "elements": ["O", "O", "O", "O", "O", "O", "O", "O", "O", "Ga", "Ga", "Ga", "Ga", "Ga", "Ga", "Ga", "Ga", "Ga", "Ga", "Ga", "Ga", "O", "O", "O", "O", "O", "O", "O", "O", "O", "O", "O", "O", "O", "O", "O", "O", "O", "O", "Ga", "Ga", "Ga", "Ga", "Ga", "Ga", "Ga", "Ga", "Ga", "Ga", "Ga", "Ga", "O", "O", "O", "O", "O", "O", "O", "O", "O", "O", "O", "O", "O", "O", "O", "O", "O", "O", "Ga", "Ga", "Ga", "Ga", "Ga", "Ga", "Ga", "Ga", "Ga", "Ga", "Ga", "Ga", "O", "O", "O", "O", "O", "O", "O", "O", "O", "O", "O", "O", "O", "O", "O", "O", "O", "O", "Ga", "Ga", "Ga", "Ga", "Ga", "Ga", "Ga", "Ga", "Ga", "Ga", "Ga", "Ga", "O", "O", "O", "O", "O", "O", "O", "O", "O", "Al", "Al", "Al", "Al", "Al", "Al", "Al", "Al", "Al", "Al", "Ni", "Ni", "Ni", "Ni", "Ni", "Ni", "Ni", "Ni", "Ni", "Ni", "Al", "Al", "Al", "Al", "Al", "Al", "Al", "Al", "Al", "Al", "Ni", "Ni", "Ni", "Ni", "Ni", "Ni", "Ni", "Ni", "Ni", "Ni", "Al", "Al", "Al", "Al", "Al", "Al", "Al", "Al", "Al", "Al", "Ni", "Ni", "Ni", "Ni", "Ni", "Ni", "Ni", "Ni", "Ni", "Ni", "Al", "Al", "Al", "Al", "Al", "Al", "Al", "Al", "Al", "Al", "Ni", "Ni", "Ni", "Ni", "Ni", "Ni", "Ni", "Ni", "Ni", "Ni"], "positions_angstrom": [[-3.637, -10.457, 5.504], [-3.161, -5.167, 5.504], [-4.113, -15.746, 5.504], [-5.114, -7.927, 5.604], [-4.638, -2.638, 5.604], [-5.589, -13.217, 5.604], [-7.749, -7.012, 5.5], [-7.274, -1.722, 5.5], [-8.225, -12.301, 5.5], [-3.62, -8.813, 6.456], [-3.145, -3.524, 6.456], [-4.096, -14.103, 6.456], [-1.587, -5.908, 6.34], [-1.111, -0.619, 6.34], [-2.063, -11.198, 6.34], [-4.668, -6.184, 6.15], [-4.193, -0.894, 6.15], [-5.144, -11.474, 6.15], [-6.956, -8.42, 6.355], [-6.481, -3.13, 6.355], [-7.432, -13.71, 6.355], [-3.348, -7.06, 7.215], [-2.872, -1.77, 7.215], [-3.824, -12.349, 7.215], [-1.613, -9.216, 6.819], [-1.137, -3.926, 6.819], [-2.088, -14.505, 6.819], [-6.267, -10.26, 6.999], [-5.792, -4.971, 6.999], [-6.743, -15.55, 6.999], [-6.298, -7.873, 8.026], [-5.823, -2.584, 8.026], [-6.774, -13.163, 8.026], [-1.228, -6.059, 8.222], [-0.752, -0.769, 8.222], [-1.704, -11.348, 8.222], [-3.837, -9.68, 8.183], [-3.361, -4.391, 8.183], [-4.312, -14.97, 8.183], [-6.791, -6.37, 8.942], [-6.316, -1.08, 8.942], [-7.267, -11.66, 8.942], [-5.585, -9.41, 8.854], [-5.109, -4.12, 8.854], [-6.061, -14.699, 8.854], [-1.889, -9.426, 8.789], [-1.414, -4.136, 8.789], [-2.365, -14.716, 8.789], [-3.128, -6.384, 8.963], [-2.652, -1.094, 8.963], [-3.604, -11.674, 8.963], [-4.901, -6.093, 9.644], [-4.425, -0.803, 9.644], [-5.376, -11.382, 9.644], [-7.441, -9.776, 9.644], [-6.966, -4.486, 9.644], [-7.917, -15.066, 9.644], [-2.533, -7.934, 9.865], [-2.057, -2.645, 9.865], [-3.008, -13.224, 9.865], [-2.802, -10.598, 10.469], [-2.329, -5.299, 10.487], [-1.828, -0.005, 10.503], [-5.162, -8.745, 10.666], [-4.672, -3.466, 10.714], [-5.667, -14.055, 10.753], [-7.194, -7.161, 10.7], [-6.682, -1.882, 10.702], [-7.655, -12.486, 10.695], [-3.418, -9.042, 11.322], [-2.908, -3.741, 11.376], [-3.895, -14.386, 11.504], [-1.649, -6.822, 11.395], [-1.125, -1.56, 11.364], [-2.113, -12.121, 11.342], [-5.338, -6.822, 11.345], [-4.845, -1.523, 11.431], [-5.81, -12.133, 11.278], [-6.968, -9.089, 11.463], [-6.472, -3.817, 11.467], [-7.51, -14.467, 11.427], [-3.626, -7.136, 12.122], [-3.079, -1.873, 12.124], [-4.132, -12.451, 12.109], [-1.505, -8.757, 12.109], [-0.983, -3.502, 12.159], [-1.991, -14.015, 12.166], [-6.393, -10.682, 12.311], [-5.949, -5.369, 12.387], [-6.952, -15.94, 12.456], [-6.202, -8.04, 13.09], [-5.656, -2.654, 13.164], [-7.053, -13.308, 13.482], [-1.342, -6.14, 13.158], [-0.772, -0.898, 13.138], [-1.697, -11.444, 13.137], [-3.812, -9.78, 13.225], [-3.262, -4.406, 13.45], [-4.454, -14.985, 13.266], [-6.76, -6.337, 13.794], [-6.367, -1.038, 13.988], [-7.162, -11.309, 13.888], [-4.964, -8.687, 14.504], [-4.535, -3.355, 14.556], [-5.822, -14.438, 14.482], [-2.011, -9.292, 13.801], [-1.354, -4.146, 13.865], [-1.687, -13.468, 13.921], [-3.32, -6.323, 13.802], [-2.519, -0.86, 13.646], [-3.964, -11.592, 13.733], [-5.06, -6.476, 14.778], [-5.034, -17.456, 14.878], [-5.513, -11.503, 14.749], [-7.888, -9.777, 14.906], [-7.434, -5.083, 15.076], [-8.64, -14.453, 15.494], [-2.928, -7.923, 14.707], [-1.368, -2.9, 15.273], [-3.136, -12.788, 14.825], [-13.1, -2.173, 16.722], [-7.907, -3.949, 16.526], [-10.34, -5.456, 16.842], [-7.666, -8.709, 16.476], [-12.695, -6.959, 16.565], [-10.234, -10.184, 16.86], [-7.653, -13.432, 16.734], [-12.68, -11.76, 16.542], [-9.989, -14.953, 16.651], [-10.794, -0.696, 16.5], [-5.822, 0.026, 16.07], [-8.311, -1.449, 16.767], [-10.527, -3.123, 16.812], [-7.959, -6.356, 16.766], [-12.644, -4.471, 16.684], [-10.121, -7.838, 16.735], [-7.89, -11.096, 16.797], [-12.51, -9.299, 16.785], [-10.294, -12.492, 16.772], [-12.461, -14.205, 16.753], [-7.127, -0.633, 18.642], [-9.417, -2.255, 18.73], [-11.714, -3.838, 18.751], [-9.107, -7.015, 18.739], [-6.745, -5.424, 18.654], [-11.415, -8.585, 18.747], [-8.956, -11.782, 18.734], [-13.837, -10.197, 18.669], [-11.255, -13.37, 18.727], [-13.592, -14.982, 18.685], [-11.872, -1.466, 18.693], [-6.946, -3.038, 18.656], [-9.129, -4.613, 18.676], [-6.627, -7.81, 18.663], [-11.651, -6.229, 18.677], [-8.909, -9.371, 18.673], [-13.721, -12.595, 18.683], [-11.488, -10.993, 18.697], [-8.804, -14.145, 18.756], [-9.664, 0.112, 18.666], [-13.092, -2.259, 20.735], [-8.141, -3.846, 20.735], [-10.467, -5.432, 20.735], [-7.841, -8.606, 20.735], [-12.792, -7.019, 20.735], [-10.167, -10.193, 20.735], [-7.542, -13.367, 20.735], [-12.493, -11.78, 20.735], [-9.867, -14.954, 20.735], [-10.766, -0.672, 20.735], [-5.965, 0.122, 20.735], [-8.291, -1.465, 20.735], [-10.616, -3.052, 20.735], [-7.991, -6.226, 20.735], [-12.942, -4.639, 20.735], [-10.317, -7.813, 20.735], [-7.692, -10.986, 20.735], [-12.643, -9.4, 20.735], [-10.017, -12.573, 20.735], [-12.343, -14.16, 20.735], [-7.128, -0.672, 22.755], [-9.454, -2.258, 22.755], [-11.779, -3.845, 22.755], [-9.154, -7.019, 22.755], [-6.828, -5.432, 22.755], [-11.48, -8.606, 22.755], [-8.854, -11.78, 22.755], [-13.806, -10.193, 22.755], [-11.18, -13.367, 22.755], [-13.506, -14.954, 22.755], [-11.929, -1.465, 22.755], [-6.978, -3.052, 22.755], [-9.304, -4.639, 22.755], [-6.678, -7.813, 22.755], [-11.63, -6.226, 22.755], [-9.004, -9.4, 22.755], [-13.656, -12.573, 22.755], [-11.33, -10.986, 22.755], [-8.704, -14.16, 22.755], [-9.604, 0.122, 22.755]]}, "structure_relaxed_by_DFT": {"cell_angstrom": [[-7.277, 0.0, 0.0], [-1.427, -15.869, 0.0], [0.0, 0.0, 28.255]], "elements": ["O", "O", "O", "O", "O", "O", "O", "O", "O", "Ga", "Ga", "Ga", "Ga", "Ga", "Ga", "Ga", "Ga", "Ga", "Ga", "Ga", "Ga", "O", "O", "O", "O", "O", "O", "O", "O", "O", "O", "O", "O", "O", "O", "O", "O", "O", "O", "Ga", "Ga", "Ga", "Ga", "Ga", "Ga", "Ga", "Ga", "Ga", "Ga", "Ga", "Ga", "O", "O", "O", "O", "O", "O", "O", "O", "O", "O", "O", "O", "O", "O", "O", "O", "O", "O", "Ga", "Ga", "Ga", "Ga", "Ga", "Ga", "Ga", "Ga", "Ga", "Ga", "Ga", "Ga", "O", "O", "O", "O", "O", "O", "O", "O", "O", "O", "O", "O", "O", "O", "O", "O", "O", "O", "Ga", "Ga", "Ga", "Ga", "Ga", "Ga", "Ga", "Ga", "Ga", "Ga", "Ga", "Ga", "O", "O", "O", "O", "O", "O", "O", "O", "O", "Al", "Al", "Al", "Al", "Al", "Al", "Al", "Al", "Al", "Al", "Ni", "Ni", "Ni", "Ni", "Ni", "Ni", "Ni", "Ni", "Ni", "Ni", "Al", "Al", "Al", "Al", "Al", "Al", "Al", "Al", "Al", "Al", "Ni", "Ni", "Ni", "Ni", "Ni", "Ni", "Ni", "Ni", "Ni", "Ni", "Al", "Al", "Al", "Al", "Al", "Al", "Al", "Al", "Al", "Al", "Ni", "Ni", "Ni", "Ni", "Ni", "Ni", "Ni", "Ni", "Ni", "Ni", "Al", "Al", "Al", "Al", "Al", "Al", "Al", "Al", "Al", "Al", "Ni", "Ni", "Ni", "Ni", "Ni", "Ni", "Ni", "Ni", "Ni", "Ni"], "positions_angstrom": [[-3.637, -10.457, 5.504], [-3.161, -5.167, 5.504], [-4.113, -15.746, 5.504], [-5.114, -7.927, 5.604], [-4.638, -2.638, 5.604], [-5.589, -13.217, 5.604], [-7.749, -7.012, 5.5], [-7.274, -1.722, 5.5], [-8.225, -12.301, 5.5], [-3.62, -8.813, 6.456], [-3.145, -3.524, 6.456], [-4.096, -14.103, 6.456], [-1.587, -5.908, 6.34], [-1.111, -0.619, 6.34], [-2.063, -11.198, 6.34], [-4.668, -6.184, 6.15], [-4.193, -0.894, 6.15], [-5.144, -11.474, 6.15], [-6.956, -8.42, 6.355], [-6.481, -3.13, 6.355], [-7.432, -13.71, 6.355], [-3.348, -7.06, 7.215], [-2.872, -1.77, 7.215], [-3.824, -12.349, 7.215], [-1.613, -9.216, 6.819], [-1.137, -3.926, 6.819], [-2.088, -14.505, 6.819], [-6.267, -10.26, 6.999], [-5.792, -4.971, 6.999], [-6.743, -15.55, 6.999], [-6.298, -7.873, 8.026], [-5.823, -2.584, 8.026], [-6.774, -13.163, 8.026], [-1.228, -6.059, 8.222], [-0.752, -0.769, 8.222], [-1.704, -11.348, 8.222], [-3.837, -9.68, 8.183], [-3.361, -4.391, 8.183], [-4.312, -14.97, 8.183], [-6.791, -6.37, 8.942], [-6.316, -1.08, 8.942], [-7.267, -11.66, 8.942], [-5.585, -9.41, 8.854], [-5.109, -4.12, 8.854], [-6.061, -14.699, 8.854], [-1.889, -9.426, 8.789], [-1.414, -4.136, 8.789], [-2.365, -14.716, 8.789], [-3.128, -6.384, 8.963], [-2.652, -1.094, 8.963], [-3.604, -11.674, 8.963], [-4.901, -6.093, 9.644], [-4.425, -0.803, 9.644], [-5.376, -11.382, 9.644], [-7.441, -9.776, 9.644], [-6.966, -4.486, 9.644], [-7.917, -15.066, 9.644], [-2.533, -7.934, 9.865], [-2.057, -2.645, 9.865], [-3.008, -13.224, 9.865], [-2.783, -10.587, 10.413], [-2.316, -5.29, 10.447], [-1.808, 0.012, 10.454], [-5.153, -8.756, 10.624], [-4.672, -3.455, 10.657], [-5.671, -14.046, 10.695], [-7.2, -7.138, 10.662], [-6.696, -1.881, 10.656], [-7.65, -12.439, 10.656], [-3.419, -9.034, 11.302], [-2.933, -3.754, 11.374], [-3.871, -14.326, 11.423], [-1.652, -6.818, 11.405], [-1.124, -1.559, 11.357], [-2.081, -12.092, 11.332], [-5.303, -6.837, 11.384], [-4.861, -1.539, 11.416], [-5.859, -12.081, 11.349], [-6.955, -9.092, 11.499], [-6.46, -3.815, 11.476], [-7.45, -14.467, 11.483], [-3.571, -7.104, 12.169], [-3.079, -1.817, 12.042], [-4.132, -12.431, 12.032], [-1.509, -8.74, 12.032], [-0.975, -3.481, 12.113], [-1.966, -13.973, 12.125], [-6.494, -10.689, 12.424], [-5.909, -5.353, 12.35], [-6.987, -16.005, 12.442], [-6.128, -7.978, 12.922], [-5.657, -2.677, 13.061], [-6.973, -13.435, 13.239], [-1.292, -6.146, 13.159], [-0.814, -0.942, 13.15], [-1.773, -11.373, 13.127], [-3.855, -9.818, 13.084], [-3.257, -4.317, 13.255], [-4.442, -14.917, 13.142], [-6.734, -6.296, 13.757], [-6.374, -1.085, 13.964], [-7.152, -11.207, 14.188], [-4.975, -8.741, 14.385], [-4.502, -3.381, 14.436], [-5.552, -14.063, 14.412], [-2.027, -9.325, 13.693], [-1.387, -4.134, 13.801], [-1.509, -13.476, 13.887], [-3.169, -6.325, 13.989], [-2.59, -0.776, 13.546], [-3.768, -11.627, 13.659], [-5.208, -6.656, 14.83], [-5.116, -17.407, 14.732], [-5.364, -11.895, 14.587], [-7.745, -9.39, 14.632], [-7.203, -4.783, 14.813], [-8.543, -14.629, 15.383], [-3.024, -8.098, 14.677], [-1.671, -3.136, 15.412], [-3.051, -12.956, 14.723], [-13.088, -2.427, 16.69], [-7.876, -4.204, 16.428], [-10.305, -5.638, 16.575], [-7.696, -8.901, 16.38], [-12.785, -7.157, 16.556], [-10.186, -10.402, 16.727], [-7.582, -13.635, 16.634], [-12.634, -11.936, 16.437], [-9.94, -15.138, 16.53], [-10.849, -0.828, 16.398], [-6.004, -0.243, 16.204], [-8.332, -1.655, 16.651], [-10.573, -3.238, 16.726], [-8.031, -6.57, 16.811], [-12.594, -4.684, 16.534], [-10.179, -8.078, 16.688], [-7.811, -11.323, 16.657], [-12.511, -9.533, 16.662], [-10.243, -12.708, 16.675], [-12.443, -14.374, 16.681], [-7.139, -0.837, 18.547], [-9.422, -2.459, 18.647], [-11.735, -4.038, 18.639], [-9.166, -7.241, 18.683], [-6.732, -5.62, 18.556], [-11.446, -8.79, 18.643], [-8.93, -11.99, 18.633], [-13.815, -10.407, 18.552], [-11.232, -13.574, 18.629], [-13.592, -15.184, 18.579], [-11.852, -1.659, 18.584], [-7.003, -3.245, 18.581], [-9.179, -4.85, 18.564], [-6.651, -8.021, 18.57], [-11.592, -6.408, 18.517], [-8.884, -9.598, 18.538], [-13.685, -12.804, 18.607], [-11.449, -11.193, 18.576], [-8.788, -14.338, 18.636], [-9.662, -0.084, 18.513], [-13.093, -2.457, 20.624], [-8.142, -4.044, 20.624], [-10.468, -5.631, 20.624], [-7.843, -8.805, 20.624], [-12.794, -7.218, 20.624], [-10.168, -10.392, 20.624], [-7.543, -13.566, 20.624], [-12.494, -11.979, 20.624], [-9.869, -15.152, 20.624], [-10.768, -0.87, 20.624], [-5.966, -0.077, 20.624], [-8.292, -1.664, 20.624], [-10.618, -3.251, 20.624], [-7.993, -6.424, 20.624], [-12.944, -4.838, 20.624], [-10.318, -8.011, 20.624], [-7.693, -11.185, 20.624], [-12.644, -9.598, 20.624], [-10.019, -12.772, 20.624], [-12.344, -14.359, 20.624], [-7.129, -0.87, 22.645], [-9.455, -2.457, 22.645], [-11.781, -4.044, 22.645], [-9.155, -7.218, 22.645], [-6.83, -5.631, 22.645], [-11.481, -8.805, 22.645], [-8.856, -11.978, 22.645], [-13.807, -10.392, 22.645], [-11.182, -13.565, 22.645], [-13.507, -15.152, 22.645], [-11.931, -1.664, 22.645], [-6.98, -3.251, 22.645], [-9.305, -4.838, 22.645], [-6.68, -8.011, 22.645], [-11.631, -6.424, 22.645], [-9.006, -9.598, 22.645], [-13.657, -12.772, 22.645], [-11.331, -11.185, 22.645], [-8.706, -14.359, 22.645], [-9.605, -0.077, 22.645]]}, "notes_on_the_results": {"warnings": ["The ceramic's top, from which the height is taken, is at its highest O, and 0.62 Å above the bare face's. Of the atoms in its outer 1 Å, 3 of 9 O have risen by 0.12 to 0.62 Å, 5 of 12 Ga have risen by 0.14 to 0.28 Å, 3 of 9 O have sunk by 0.12 to 0.16 Å and 5 of 12 Ga have sunk by 0.16 to 0.30 Å. The rest have kept their heights within 0.1 Å.", "Relaxed from where they part, the two sides would give 1.74 J/m². The work to part is less, since a side lies lower when it's relaxed as it was first made.", "By PET-MAD's energies of known phases, these two would react, by 0.55 eV an atom. This is their contact before any new phase has grown."]}, "run_times": ["search of a film's placings with PET-MAD (200 atoms): 280 s on 16 vCPUs (AMD EPYC).", "r²SCAN+rVV10 relaxation of a slab, 6 runs (80 to 200 atoms): 160 to 2,571 s each on 16 vCPUs (AMD EPYC, Intel Xeon).", "r²SCAN+rVV10 levels of a slab (200 atoms): 191 s on 16 vCPUs (AMD EPYC)."]}